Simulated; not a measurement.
{"formula": "Cu2HgSnSe3S", "space_group": "Cm", "property": "point defect", "of": {"defect": "Er on Hg's site"}, "method": {"name": "HSE06 supercell at one k-point, with the atoms held where r²SCAN left them after a search in PBEsol, and corrected for its size, with the 4f electrons of Er held in the core, as many as Er³⁺ has", "program": "VASP 6.6.1, with our DFT code for the band gap and the permittivities, and pydefect 0.10.1 for the correction", "known_error": "This sort of defect wasn't checked systematically, but donors' levels deeper than 0.1 eV were 0.3 eV from measured ones on average, and anion vacancies' 0.5 eV; any level at which the 4f shell of Er gains or loses an electron is missing, and so is any charge that needs one; those tests had no host whose gap r²SCAN closes."}, "notes": ["Charges from +1 to −1 were calculated, in a supercell of 48 atoms whose images lie 10.8 Å apart. There, at one mean-value k-point, away from Γ, VASP relaxed eleven defect structures with PBEsol, and then, with r²SCAN, the best at each charge that the defect held. A relaxation stops, often at its first step in the second functional, once it is predicted to gain under 4 meV more in the first or 8 meV in the second, and that gain is counted. One that runs out of steps may have up to 50 meV left. The size correction (after Kumagai and Oba) uses a static permittivity of 16.1 to 18.6 by axis, from our DFT code's perturbation theory with r²SCAN. That functional gives this crystal next to no gap, so the permittivity is a rough one, from a coarse k-mesh that avoids the points of high symmetry.", "A shallow level's depth isn't the hybrid's own, since the model takes its mass and permittivity from the study in r²SCAN.", "The remaining notes are on the crystal's structure and ground state.", "r²SCAN puts Cu's and Ag's filled d levels too high, so such a compound's gap is typically 0.6 to 1.1 eV too narrow, and can close."], "caution": "Some of these results are doubtful; see the notes after them.", "values": {"host_band_gap_eV": 0.41, "stable_charges": [1, 0], "transition_levels": [{"charges": "+1/0", "above_valence_band_eV": 0.41, "below_conduction_band_eV": 0.0, "kind": "shallow donor"}]}, "structure": {"cell": {"a": 8.185, "b": 8.199, "c": 6.979, "beta": 125.59}, "sites": [["Cu", "4b", 0, 0.2354, 0], ["Hg", "2a", 0.4898, 0, 0.4815], ["Sn", "2a", 0.9987, 0, 0.4839], ["Se", "2a", 0.611, 0, 0.1987], ["Se", "4b", 0.1371, 0.2431, 0.7715], ["S", "2a", 0.0982, 0, 0.2107]], "relaxed_in": "r²SCAN", "starting_structure": "a calculated one from the Open Quantum Materials Database"}, "ground_state": {"method": "r²SCAN", "program": "our DFT code", "energy_above_hull_meV_per_atom": 11, "magnetic_order": "none"}, "notes_on_the_results": {"notes": ["VASP then ran HSE06 on two of the defect's structures and on the perfect cell, with the atoms held. Those are the states that were stable in r²SCAN or might become so, and the hybrid hasn't tested any other charge. The valence-band top is the perfect cell's highest level, moved by r²SCAN's step from its k-point to the true top, and the gap of 0.4 eV is HSE06's by our DFT code. Spin–orbit coupling is left out, and may narrow that gap by up to a few tenths of an eV.", "As the Fermi level rises through the gap, the defect's charge goes from +1 to 0. (+1/0) is shallow: no deeper state of its electron was found, and a hydrogen-like model with a calculated band mass of 0.12 free-electron masses binds it by under 0.01 eV. No negative state was found to be stable in the gap.", "Counting from the valence-band top, the study from r²SCAN's energies, in the same gap, has (+1/0) shallow, under 0.01 eV from the conduction-band bottom by a hydrogen-like model.", "At a charge of +1, it has 1 S at 2.59 Å and 3 Se at 2.70 Å, where Hg had 1 S at 2.61 Å and 3 Se at 2.67 Å.", "The 4f electrons of Er are held in the core, so any band edge, level or trapping that they would bring is left out. At a charge of −1 the extra electrons spread widely from each of the search's usual starting structures that settled in PBEsol, whose conduction band lies too low. So four distorted starting structures were relaxed again at a k-point where that band lies 0.23 eV higher. The lowest structure that kept those electrons localised wasn't the best at that charge back at the usual k-point. A DX centre isn't ruled out.", "With so narrow a gap in r²SCAN the bands are far from parabolic, so the band mass is rough, and so is a shallow level's depth. Only the nearest neighbours are listed, so longer bonds may be left out.", "In r²SCAN the crystal's bands meet or nearly do, so its step to the valence-band top is rough."]}, "run_times": {"this_property": ["Our DFT code, r²SCAN single point (8 atoms, 60 k-points): 9 s on 4 vCPUs (Intel Xeon 6975P-C).", "Our DFT code, HSE06 single point with band energies, 2 runs (8 atoms, 75 k-points): 86 s (bands at 5 k-points) and 2.2 min (bands at 3 k-points) on 16 vCPUs (AMD EPYC).", "Our DFT code, HSE06 single point (8 atoms, 75 k-points): 80 s on 16 vCPUs (AMD EPYC).", "Our DFT code, r²SCAN single point with band energies (8 atoms, 100 k-points, bands at 4 k-points): 17 s on 4 vCPUs (Intel Xeon 6975P-C).", "Our DFT code, r²SCAN DFPT permittivity and Born charges with their ground state (8 atoms, 45 k-points): 6.6 min on 4 vCPUs (AMD EPYC 9R45).", "Our DFT code, r²SCAN DFPT Γ-point phonons with their ground state (8 atoms, 45 k-points): 35 min on 4 vCPUs (AMD EPYC 9R45).", "pydefect, finite-size charge corrections, 12 runs: 2 to 3 s each on 4 vCPUs, summing to 33 s.", "Its runs, timed or not, include those on the perfect crystal, and the semilocal search for the defect's structures."]}}